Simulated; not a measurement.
{"guest": "Cu", "face": "NiSi₂(111)", "about": "Cu in place of Ni, from the face inwards. That bears on whether it gathers at the face of a growing film of NiSi2, or is buried in it. The face was cut from the crystal with a = 5.44 Å, with Si outermost.", "method": "Plane-wave PAW DFT in VASP 6.6.1, with its usual datasets at 450 eV. rev-vdW-DF2 made the structures, from the proposals of the learned potential PET-MAD. RPBE, BEEF-vdW and r²SCAN+rVV10 are single points on those, with all lengths scaled to each one's own lattice. The face is an ideal one, in a small cell with no other defect, and energies are electronic unless they say otherwise. The slab is Ni16Si32, 10.9 Å thick with its lowest 16 atoms held, in a cell of 0.51 nm² by 24.5 Å. Its k-mesh is 3×3 for structures and 5×5 for energies, which are extrapolated from a Gaussian smearing of 0.2 eV, and have a dipole correction. The slab's runs have no spin, and each state was tested for a magnet from one start in rev-vdW-DF2. Against rev-vdW-DF2's, lengths are +0.8% in RPBE, +0.3% in BEEF-vdW, -1.0% in r²SCAN+rVV10. The guest is counted from solid Cu, and the atom that it replaces from ferromagnetic solid Ni, which needn't be in equilibrium with this compound.", "search": "One Ni atom was replaced in each of 2 of its planes. At each site, PET-MAD relaxed 32 starts up to 1.5 Å off the site, and DFT the lowest one or two that stayed within 2.4 Å of it and left the other atoms on theirs. Any structure in which whole planes of the film had slid was set aside, even if lower, since these values are for the unfaulted film. The guest may be lower between the atoms, on top of the face, or where a neighbour has filled the site, none of which is sought here, and nor is any barrier.", "known_errors": ["Our check against measurements, mostly quoted ones, had only lone atoms in pure metals, with no halogen and only two on a lattice site. It added the interstitials' zero-point energies. For the deepest H's energy against the enthalpy of solution in the bulk, in 14 cases (H), rev-vdW-DF2 was off by a mean 0.11 eV (24% of their mean size), and by 21% in the changes between them, which met our mark. The first figure is 42% in RPBE, 52% in BEEF-vdW and 23% in r²SCAN+rVV10. For the face's state against the deepest, beside the enthalpy of segregation, in 15 cases (C, S, Si and H), rev-vdW-DF2 was off by a mean 0.29 eV (23% of their mean size), and by 56% in the changes between them, which missed our mark. The first figure is 25% in RPBE, 25% in BEEF-vdW and 30% in r²SCAN+rVV10. Those on a lattice site were off by 0.70 eV (50%) and 0.75 eV (79%), against measurements that we had marked beforehand as weak.", "In random samples, the differences between a case's states and tops moved by a mean 0.01 eV (1% of their mean size) and at most 0.10 eV, in 174 cases, with two more k-points each way in rev-vdW-DF2. Lone atoms' formation energies then moved by a mean 0.01 eV (1% of their mean size) and at most 0.14 eV, in 171 cases. The Bader charges' grid wasn't tested.", "Our DFT code, a second code with its own datasets, differed on the energies between states and tops by a mean 0.02 eV (1% of their mean size) and at most 0.14 eV, in 122 cases, and in r²SCAN+rVV10 by a mean 0.02 eV (1% of their mean size) and at most 0.15 eV, in 122 cases. It didn't repeat the formation energies.", "On lattice sites, a larger slab moved those differences in rev-vdW-DF2 by a mean 0.11 eV (13% of their mean size) and at most 0.53 eV, in 18 cases, and the formation energies by a mean 0.09 eV (5% of their mean size) and at most 0.59 eV, in 20 cases.", "Between the atoms, a larger slab moved those differences in rev-vdW-DF2 by a mean 0.08 eV (4% of their mean size) and at most 0.37 eV, in 9 cases, and the formation energies by a mean 0.05 eV (4% of their mean size) and at most 0.20 eV, in 9 cases.", "With three times the starts, on the same potential, 1 of 119 states and 1 of 15 tops were new or over 0.05 eV lower."], "sites": [{"site_under_the_outermost_atoms_Å": 0.7, "the_guest_lies": "in the site", "formation_energy_eV": {"rev-vdW-DF2": 1.47, "RPBE": 1.48, "BEEF-vdW": 1.51, "r²SCAN+rVV10": 1.63, "range": "0.16 eV, 11% of their mean size", "signs": "agree"}, "energy_over_that_at_3.8_Å_eV": {"rev-vdW-DF2": -0.36, "RPBE": -0.32, "BEEF-vdW": -0.36, "r²SCAN+rVV10": -0.43, "range": "0.11 eV, 30% of their mean size", "signs": "agree"}, "in_rev-vdW-DF2": {"move_off_the_site_Å": 0.17, "height_over_the_clean_face's_outermost_atoms_Å": -0.55, "nearest_neighbours_Å": {"Si": [2.38, 2.38, 2.38, 2.4, 2.4, 2.4, 2.49]}, "bader_charge_e": -0.48, "largest_move_of_a_film_atom_Å": 0.12, "it_and_its_neighbours_Å": "Cu 0.00 0.00 -0.55; Si 0.00 2.30 0.08; Si 1.99 -1.15 0.08; Si -1.99 -1.15 0.08; Si 1.93 1.11 -1.43; Si -1.93 1.11 -1.43; Si 0.00 -2.23 -1.43; Si 0.00 0.00 -3.04"}}, {"site_under_the_outermost_atoms_Å": 3.8, "the_guest_lies": "in the site", "formation_energy_eV": {"rev-vdW-DF2": 1.83, "RPBE": 1.81, "BEEF-vdW": 1.86, "r²SCAN+rVV10": 2.06, "range": "0.25 eV, 13% of their mean size", "signs": "agree"}, "in_rev-vdW-DF2": {"move_off_the_site_Å": 0.03, "height_over_the_clean_face's_outermost_atoms_Å": -3.78, "nearest_neighbours_Å": {"Si": [2.4, 2.4, 2.4, 2.41, 2.41, 2.41, 2.41, 2.42]}, "bader_charge_e": -0.6, "largest_move_of_a_film_atom_Å": 0.08, "it_and_its_neighbours_Å": "Cu 0.00 0.00 -3.78; Si -1.96 -1.13 -2.99; Si 1.96 -1.13 -2.99; Si 0.00 2.26 -2.99; Si 0.00 -2.26 -4.61; Si -1.96 1.13 -4.61; Si 1.96 1.13 -4.61; Si 0.00 0.00 -6.19; Si 0.00 0.00 -1.36"}}], "run_times": ["rev-vdW-DF2 single points on a crystal at several volumes in VASP, 3 runs (1 to 3 atoms): 356 to 471 s each on 16 vCPUs (AMD EPYC).", "RPBE single points on a crystal at several volumes in VASP, 3 runs (1 to 3 atoms): 24 to 51 s each on 16 vCPUs (AMD EPYC).", "BEEF-vdW single points on a crystal at several volumes in VASP, 3 runs (1 to 3 atoms): 333 to 430 s each on 16 vCPUs (AMD EPYC).", "r²SCAN+rVV10 single points on a crystal at several volumes in VASP, 3 runs (1 to 3 atoms): 81 to 172 s each on 16 vCPUs (AMD EPYC).", "a search with the learned potential PET-MAD, 3 runs (48 atoms): 31 to 54 s each on 16 vCPUs (AMD EPYC).", "rev-vdW-DF2 relaxation of a slab in VASP, with the learned potential PET-MAD choosing the steps, 4 runs (48 atoms): 282 to 347 s each on 16 vCPUs (AMD EPYC, Intel Xeon).", "rev-vdW-DF2 single point on a slab in VASP, with Bader's charges by critic2, 3 runs (48 atoms): 316 to 360 s each on 16 vCPUs (AMD EPYC, Intel Xeon).", "RPBE, BEEF-vdW and r²SCAN+rVV10 single points on a slab in VASP, 3 runs (48 atoms): 1,618 to 4,048 s each on 16 vCPUs (AMD EPYC, Intel Xeon).", "rev-vdW-DF2 test for spin in VASP, 3 runs (48 atoms): 600 to 1,614 s each on 16 vCPUs (AMD EPYC, Intel Xeon)."]}